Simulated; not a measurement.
{"material": "HfO2 with Al on 9.38% of the cation sites and P on 9.38% of the cation sites, stress-free", "series": ["Fluorite oxides with 3 Al on cation sites and 3 P on cation sites, in a cell of 32 formula units, stress-free: the host changes", "HfO2 with n Al on cation sites and n P on cation sites, in a cell of 32 formula units, stress-free: the number n changes", "HfO2 with 3 X on cation sites and 3 P on cation sites, in a cell of 32 formula units, stress-free: the element X changes"], "method": "Plane-wave PAW DFT in our DFT code, with static nuclei, in a neutral periodic cell of 32 formula units, Hf26Al3P3O64. Structures were searched with the learned potential PET-MAD, which also proposed the steps, and relaxed on r²SCAN+rVV10's forces at the k-point (¼, ¼, ¼). Values in r²SCAN, PBEsol and LDA are each relaxed again in that functional, on its own lattice, and HSE06's are single points on the r²SCAN+rVV10 structures. Energies, gaps and charges are taken on four k-points that include Γ, after a search for lower electronic states, which also tries spin in the main method, and in the others if the gap is narrow. A gap is between the last filled and the first empty level there, a defect's included. The smooth cutoff is centred at 570 eV, or 510 eV in HSE06. The cell's edges are free and its angles held, but for the monoclinic phase's own. The polar phase's long axis is a, its polar and spacer layers alternate along b, and its polar axis is c. Space groups are those of the pure oxides. Each phase was tested for a plateau by relaxing its atoms further, towards 0.001 eV/Å, and then its cell if they moved, and any fall of over 0.5 meV per formula unit was kept. The cations are in one fixed quasi-random arrangement. Coordinations are Hoppe's effective ones, with their weighted bond lengths. The search for the tetragonal phase leans against forms in which Hf and Zr lose their eighth bond, and of two searches for a sevenfold phase, one that keeps it whole is preferred to one that half collapses. Two cells' levels are lined up by the mean electrostatic potential at their O atoms. There is no vibrational, surface or interface energy.", "known_errors": ["The checks against measurements give mean differences, for r²SCAN+rVV10 unless another method is named. Our marks were set beforehand. A value's is in brackets, and changes between compositions or stresses have to be within 50% of their size, with 80% going the right way.", "The polar phase's lattice constants, against measured ones of HfO2 with Ce, Y or Zr and of ZrO2: 0.6% off on 16 values (mark 1%). This met our marks.", "The HSE06 gap, against a film of Hf0.5Zr0.5O2: 6% too high on 1 value (mark 10%). This met our marks.", "The tetragonal phase's energy over the monoclinic's at 0 K, against the heats of that change in hot HfO2 and ZrO2: 28% too high on 2 values (mark 30%); the change is 98% off. This missed our marks.", "Whether the dopants with which one lab found a high remanent polarisation (Y, La, Sr, Ba, Nd, Sm and Er) favour polar over monoclinic HfO2, at 6.25%, more than those with a low one (Al, Ga, In, Mg, Co and Ni): 42 of 42 pairs go the right way. This met our marks. The order within either group wasn't tested.", "Which way HfO2's phases move with more Y, Sr, Ba, Mg or Ce, against experiment: 5 of 6 go the right way. This met our marks. The wrong one is Mg's.", "Other dopants weren't checked, nor the effects of vacancies or strain.", "VASP's r²SCAN+rVV10 differs by 6% on 23 energies (of 36 meV per formula unit on average).", "In undoped crystals, on 33 energies (of 47 meV per formula unit on average), the differences from the RPA are 6% for r²SCAN+rVV10, 33% for r²SCAN, 13% for PBEsol, 35% for LDA and 50% for HSE06.", "A doped cell's stress-free phases are searched twice, the second time harder. So a lower form may remain.", "Another quasi-random arrangement of the dopants changed 84 energies between phases by 24% on average, and 28 meV per formula unit at most."], "doubts": ["Some of these results are doubtful; see the notes after them."], "energy_over_the_monoclinic_phase_meV_per_formula_unit": {"antipolar orthorhombic (Pbca)": {"r²SCAN+rVV10": 165.6, "r²SCAN": 185.4, "PBEsol": 169.9, "LDA": 159.1, "HSE06": 198.6, "methods_agree_on_the_sign": "yes"}, "tetragonal (P4₂/nmc)": {"r²SCAN+rVV10": 0.5, "PBEsol": 16.2, "HSE06": 29.9, "methods_agree_on_the_sign": "too close to tell among these, but there is no value in r²SCAN and LDA"}, "non-polar orthorhombic (Pbcn)": {"r²SCAN+rVV10": 107.0, "r²SCAN": 117.7, "PBEsol": 99.4, "HSE06": 124.4, "methods_agree_on_the_sign": "yes among these, but there is no value in LDA"}}, "lowest_of_these": {"r²SCAN+rVV10": "monoclinic or tetragonal (within 2 meV)", "r²SCAN": "monoclinic", "PBEsol": "monoclinic", "HSE06": "monoclinic"}, "r²SCAN+rVV10_over_the_polar_phase_in_two_other_quasi_random_arrangements_searched_once_meV_per_formula_unit": ["no polar phase was found", "no polar phase was found"], "phases": {"polar orthorhombic (Pca2₁)": {"search": "PET-MAD relaxed 27 starts, of which 0 kept this phase, and r²SCAN+rVV10 refined 2.", "not_found": "In r²SCAN+rVV10 it distorted past our own limits for counting it as that phase, or changed its variant. It ended 0.39 Å rms from the pure polar phase, with 8 atoms over 0.7 Å from its sites, and 46% of the way to the Pbcn phase. That end lies at +62.4 meV per formula unit from the monoclinic phase."}, "monoclinic (P2₁/c)": {"search": "PET-MAD relaxed 83 starts, of which 81 kept this phase, and r²SCAN+rVV10 refined 3.", "r²SCAN+rVV10": {"a_b_c_A": [5.326, 5.158, 5.043], "angles_deg": [90.0, 90.0, 101.1], "volume_per_cation_site_A3": 33.99, "by_element": {"Al": {"coordination": 5.2, "bond_A": 1.919, "bader_charge_e": 2.6}, "Hf": {"coordination": 6.3, "bond_A": 2.107, "bader_charge_e": 2.72}, "P": {"coordination": 4.0, "bond_A": 1.55, "bader_charge_e": 3.87}, "O": {"coordination": 2.7, "bond_A": 1.979, "bader_charge_e": -1.41}}}, "r²SCAN": {"a_b_c_A": [5.345, 5.174, 5.056], "angles_deg": [90.0, 90.0, 101.1]}, "PBEsol": {"a_b_c_A": [5.323, 5.158, 5.057], "angles_deg": [90.0, 90.0, 101.3]}, "LDA": {"a_b_c_A": [5.269, 5.108, 5.018], "angles_deg": [90.0, 90.0, 101.3]}, "gap_eV": {"r²SCAN+rVV10": 4.43, "r²SCAN": 4.46, "PBEsol": 3.85, "LDA": 3.8, "HSE06": 5.6}}, "antipolar orthorhombic (Pbca)": {"search": "PET-MAD relaxed 43 starts, of which 25 kept this phase, and r²SCAN+rVV10 refined 3.", "r²SCAN+rVV10": {"a_b_c_A": [5.183, 4.933, 5.099], "volume_per_cation_site_A3": 32.59, "by_element": {"Al": {"coordination": 4.7, "bond_A": 1.889, "bader_charge_e": 2.59}, "Hf": {"coordination": 6.4, "bond_A": 2.117, "bader_charge_e": 2.72}, "P": {"coordination": 3.9, "bond_A": 1.564, "bader_charge_e": 3.82}, "O": {"coordination": 2.8, "bond_A": 1.993, "bader_charge_e": -1.41}}}, "r²SCAN": {"a_b_c_A": [5.203, 4.951, 5.119]}, "PBEsol": {"a_b_c_A": [5.185, 4.936, 5.098]}, "LDA": {"a_b_c_A": [5.129, 4.89, 5.045]}, "gap_eV": {"r²SCAN+rVV10": 4.19, "r²SCAN": 4.26, "PBEsol": 3.66, "LDA": 3.54, "HSE06": 5.35}}, "tetragonal (P4₂/nmc)": {"search": "PET-MAD relaxed 59 starts, of which 35 kept this phase, and r²SCAN+rVV10 refined 7.", "r²SCAN+rVV10": {"a_b_c_A": [5.142, 5.042, 5.014], "volume_per_cation_site_A3": 32.5, "by_element": {"Al": {"coordination": 4.3, "bond_A": 1.848, "bader_charge_e": 2.59}, "Hf": {"coordination": 6.4, "bond_A": 2.123, "bader_charge_e": 2.73}, "P": {"coordination": 4.0, "bond_A": 1.554, "bader_charge_e": 3.88}, "O": {"coordination": 2.7, "bond_A": 1.977, "bader_charge_e": -1.41}}, "rms_shift_from_the_pure_phase_A": 0.39, "share_of_Hf_and_Zr_with_eight_bonds_of_those_that_vacancies_allow": 0.62}, "PBEsol": {"a_b_c_A": [5.137, 5.051, 5.022]}, "gap_eV": {"r²SCAN+rVV10": 4.7, "PBEsol": 4.11, "HSE06": 5.88}}, "non-polar orthorhombic (Pbcn)": {"search": "PET-MAD relaxed 59 starts, of which 53 kept this phase, and r²SCAN+rVV10 refined 4.", "r²SCAN+rVV10": {"a_b_c_A": [5.403, 4.874, 5.035], "volume_per_cation_site_A3": 33.15, "by_element": {"Al": {"coordination": 4.7, "bond_A": 1.876, "bader_charge_e": 2.6}, "Hf": {"coordination": 5.9, "bond_A": 2.086, "bader_charge_e": 2.73}, "P": {"coordination": 5.5, "bond_A": 1.704, "bader_charge_e": 3.75}, "O": {"coordination": 2.6, "bond_A": 1.985, "bader_charge_e": -1.41}}}, "r²SCAN": {"a_b_c_A": [5.457, 4.873, 5.054]}, "PBEsol": {"a_b_c_A": [5.398, 4.874, 5.044]}, "gap_eV": {"r²SCAN+rVV10": 4.4, "r²SCAN": 4.4, "PBEsol": 3.83, "HSE06": 5.57}}}, "r²SCAN+rVV10_structure_of_the_polar_start's_end": {"cell_A": [[10.589, 0.0, 0.0], [0.0, 9.893, 0.0], [0.0, 0.0, 9.995]], "fractional_positions": {"Al": "0.0241 0.9940 0.0019; 0.5020 0.2637 0.2919; 0.5155 0.4981 0.5250", "Hf": "0.0101 0.0042 0.5059; 0.9956 0.2389 0.2522; 0.9833 0.2396 0.7546; 0.0311 0.5145 0.9962; 0.0011 0.4976 0.4991; 0.9893 0.7692 0.2608; 0.9781 0.7466 0.7454; 0.2338 0.0135 0.2586; 0.2238 0.0248 0.7746; 0.2839 0.2789 0.0333; 0.2698 0.2541 0.5057; 0.2359 0.5142 0.7358; 0.2736 0.7455 0.0015; 0.2536 0.7221 0.4860; 0.5100 0.0201 0.0341; 0.5016 0.0056 0.5072; 0.4836 0.2445 0.7661; 0.5525 0.5013 0.0226; 0.4753 0.7364 0.2654; 0.7258 0.9967 0.2694; 0.7277 0.9872 0.7793; 0.7781 0.2370 0.0092; 0.7603 0.2323 0.5156; 0.7352 0.5083 0.7559; 0.7838 0.7379 0.0096; 0.7421 0.7178 0.4979", "P": "0.2057 0.5076 0.2577; 0.4235 0.8003 0.7630; 0.7335 0.4700 0.2672", "O": "0.1634 0.1651 0.1443; 0.1100 0.1369 0.3842; 0.1376 0.1484 0.6322; 0.0835 0.1211 0.8829; 0.0792 0.4205 0.1880; 0.1859 0.4113 0.4024; 0.0769 0.4067 0.6675; 0.1911 0.4119 0.9174; 0.1815 0.6183 0.1280; 0.0940 0.6164 0.3553; 0.1229 0.6469 0.6160; 0.1267 0.6509 0.8707; 0.0719 0.9186 0.1625; 0.1524 0.8802 0.3987; 0.0698 0.9090 0.6744; 0.1726 0.9023 0.9316; 0.4230 0.1680 0.1569; 0.3536 0.1016 0.3985; 0.3885 0.0982 0.6506; 0.3449 0.1292 0.9068; 0.3103 0.4135 0.1884; 0.4368 0.3511 0.4341; 0.3199 0.3387 0.6848; 0.4374 0.3721 0.9283; 0.4370 0.6510 0.0851; 0.3135 0.6160 0.3223; 0.3652 0.5792 0.5821; 0.3833 0.6592 0.8229; 0.3324 0.8795 0.1488; 0.4035 0.8425 0.4255; 0.3064 0.8413 0.6771; 0.4158 0.8819 0.8952; 0.6654 0.1214 0.1264; 0.6008 0.1416 0.3823; 0.6378 0.1041 0.6331; 0.5937 0.1280 0.8854; 0.5921 0.3877 0.1956; 0.6938 0.3956 0.4036; 0.5792 0.3775 0.6550; 0.6842 0.3843 0.9153; 0.6965 0.5871 0.1568; 0.5739 0.6221 0.3906; 0.6339 0.6095 0.6220; 0.6434 0.6336 0.9032; 0.5666 0.8967 0.1915; 0.6581 0.8918 0.4375; 0.5389 0.8484 0.6867; 0.6697 0.8982 0.9501; 0.9210 0.1195 0.1066; 0.8592 0.1028 0.3716; 0.8886 0.1062 0.6224; 0.8382 0.1268 0.8587; 0.8266 0.3690 0.1902; 0.9350 0.3265 0.4338; 0.8258 0.3460 0.6730; 0.9406 0.3475 0.9337; 0.9395 0.6491 0.1093; 0.8298 0.5779 0.3528; 0.8805 0.6050 0.6153; 0.8807 0.6046 0.8711; 0.8186 0.8447 0.1879; 0.9133 0.8314 0.4389; 0.8023 0.8290 0.6800; 0.9207 0.8674 0.9163"}}, "notes_on_the_results": {"doubts": ["The cell that is listed as tetragonal is so only on average. It has distorted with the cell's own period, and only 62% of the Hf and Zr that could have eight bonds keep them. An undistorted tetragonal phase would lie higher.", "In r²SCAN, the tetragonal phase distorted past our own limits for counting it as that phase. It ended 0.47 Å rms from the pure tetragonal phase, with 11 atoms over 0.7 Å from its sites, and 20% of the way to the polar phase.", "In LDA, the tetragonal phase distorted past our own limits for counting it as that phase. It ended 0.48 Å rms from the pure tetragonal phase, with 12 atoms over 0.7 Å from its sites, and 24% of the way to the polar phase.", "In LDA, the Pbcn phase distorted past our own limits for counting it as that phase. It ended 0.43 Å rms from the pure Pbcn phase, with 10 atoms over 0.7 Å from its sites, and 48% of the way to the tetragonal phase."]}, "run_times": ["one phase's search with PET-MAD, and its r²SCAN+rVV10 relaxations in our DFT code, 20 runs (96 atoms): 297 to 1,011 s each on 8 vCPUs (AMD EPYC, AMD EPYC 9755, Intel Xeon).", "tighter r²SCAN+rVV10 relaxations of the phases in our DFT code, 8 runs (96 atoms): 69 to 126 s each on 8 vCPUs (AMD EPYC 9755).", "r²SCAN+rVV10 single points in our DFT code, with a search for lower electronic states and Bader charges (96 atoms): 1,125 s on 8 vCPUs (AMD EPYC 9755).", "the phases, bands and saddle relaxed again in r²SCAN, in our DFT code, with steps from PET-MAD (96 atoms): 374 s on 8 vCPUs (AMD EPYC 9755).", "tighter r²SCAN relaxations of the phases in our DFT code (96 atoms): 247 s on 8 vCPUs (AMD EPYC 9755).", "r²SCAN single points in our DFT code, with a search for lower electronic states (96 atoms): 288 s on 8 vCPUs (AMD EPYC 9755).", "the phases, bands and saddle relaxed again in PBEsol, in our DFT code, with steps from PET-MAD (96 atoms): 319 s on 8 vCPUs (AMD EPYC 9755).", "tighter PBEsol relaxations of the phases in our DFT code (96 atoms): 200 s on 8 vCPUs (AMD EPYC 9755).", "PBEsol single points in our DFT code, with a search for lower electronic states (96 atoms): 102 s on 8 vCPUs (AMD EPYC 9755).", "the phases, bands and saddle relaxed again in LDA, in our DFT code, with steps from PET-MAD (96 atoms): 407 s on 8 vCPUs (AMD EPYC 9755).", "tighter LDA relaxations of the phases in our DFT code (96 atoms): 87 s on 8 vCPUs (AMD EPYC 9755).", "LDA single points in our DFT code, with a search for lower electronic states (96 atoms): 56 s on 8 vCPUs (AMD EPYC 9755).", "HSE06 single points in our DFT code, with a search for lower electronic states (96 atoms): 38 s on one H100."]}